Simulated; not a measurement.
{"formula": "K3Ag2MnCl9", "space_group": "P-3m1", "property": "relaxed structure and formation energy", "method": {"name": "r²SCAN+U+rVV10 (U = 1.7 eV on Mn)", "program": "dft", "known_error": "On oxides and halides with a U in our tests, it missed measured formation enthalpies by 0.03 eV per atom and volumes by 2% on average. Its competing phases and elements may have used any of our builds. Put on one zero, their energies agreed within 0.13 meV per atom in nine of ten, but about one magnetic run in fifty ended in another state."}, "notes": ["A learned potential took the relaxation's first steps, and DFT finished it. No distortion of lower symmetry was looked for, except any that an order of spins or orbitals brings, so the crystal may be unstable against one.", "The hull is built from a list of measured and predicted phases of these elements, in the same method. Most of those were relaxed by a learned potential and then loosely by DFT, which in a few left the potential's cell as it was.", "The energies of the metals with a U, and of O₂, F₂ and Cl₂, each have a shift that is fitted to measured formation enthalpies.", "The states at the Fermi level are averaged over about 0.1 eV.", "A label such as K1 counts that element's sites, in the structure's order.", "The formation energy is relative to bcc K, fcc Ag, Mn's fitted energy and Cl₂'s fitted energy.", "Our list of phases has no other structure of this formula, so none was compared.", "r²SCAN+U+rVV10 can choose the wrong magnetic order, or give one to a crystal that really has none."], "caution": "Some of these results are doubtful; see the notes after them.", "structure": {"cell": {"a": 7.074, "c": 8.7}, "sites": [["K", "1a", 0, 0, 0], ["K", "2d", "1/3", "2/3", 0.3258], ["Ag", "2d", "1/3", "2/3", 0.8312], ["Mn", "1b", 0, 0, 0.5], ["Cl", "3e", 0.5, 0, 0], ["Cl", "6i", 0.1622, 0.8378, 0.6605]], "relaxed_in": "r²SCAN+U+rVV10 (U = 1.7 eV on Mn)", "before_relaxation": {"source": "a calculated one from the Alexandria database", "space_group": "P-3m1", "cell": {"a": 7.214, "c": 8.801}, "sites": [["K", "1a", 0, 0, 0], ["K", "2d", "1/3", "2/3", 0.2984], ["Ag", "2d", "1/3", "2/3", 0.825], ["Mn", "1b", 0, 0, 0.5], ["Cl", "3e", 0.5, 0, 0], ["Cl", "6i", 0.1553, 0.8447, 0.6548]]}}, "values": {"formation_energy_eV_per_atom": -1.459, "energy_above_hull_meV_per_atom": 20, "band_gap_eV": 0.0, "states_at_fermi_level_per_eV_per_atom": 0.3, "unenhanced_sommerfeld_coefficient_mJ_per_K2_per_mol_of_atoms": 0.71, "density_g_per_cm3": 3.11, "volume_Å3_per_atom": 25.13, "magnetic_order": "antiferromagnetic", "kind_of_order_is_decided_in_this_method": true, "net_moment_μB_per_formula_unit": 0.0, "dimensions_of_bonding": 3, "is_polar": false, "nearest_neighbours_Å": {"Mn–Cl": 2.43, "Ag–Cl": 2.52, "K–Cl": 3.49}, "neighbours": {"K1": "12 Cl (6 at 3.54 and 6 at 3.56 Å) [KCl₁₂ cuboctahedron]", "K2": "12 Cl (3 at 3.49, 6 at 3.54 and 3 at 3.59 Å) [KCl₁₂ cuboctahedron]", "Ag": "6 Cl (3 at 2.52 and 3 at 2.57 Å) [AgCl₆ octahedron]", "Mn": "6 Cl at 2.43 Å [MnCl₆ octahedron]", "Cl1": "2 Ag at 2.52 Å (180° apart) and 4 K (2 at 3.49 and 2 at 3.54 Å)", "Cl2": "1 Mn at 2.43 Å, 1 Ag at 2.57 Å (Mn–Cl–Ag 180°) and 4 K (2 at 3.54, 1 at 3.56 and 1 at 3.59 Å)"}, "lowest_mixture_of_other_formulas": [{"formula": "KAgCl3", "space_group": "Pnma", "share_of_atoms": 0.667, "formation_energy_eV_per_atom": -1.258, "structure_is_from": "Alexandria"}, {"formula": "KMnCl3", "space_group": "Pnma", "share_of_atoms": 0.333, "formation_energy_eV_per_atom": -1.919, "structure_is_from": "the Materials Project"}], "energy_above_that_mixture_meV_per_atom": 20}, "notes_on_the_results": {"notes": ["Through its 6 Cl, Ag shares corners with 3 Ag (Ag–Cl–Ag 180°) and 3 Mn. Through its 6 Cl, Mn shares corners with 6 Ag. That count leaves out K.", "Occupations of the d shells' natural orbitals, out of 1 for each spin, with U = 1.7 eV on Mn: Mn, majority 1.00 × 3, 0.91 × 2 and minority 0.14 × 2, 0.04 × 3.", "The electrons with a U may settle in several states, and this is the lowest that a search found in this cell.", "Its Fermi level lies about 0.6 eV below a gap of about 2.9 eV, with 4 holes between them for every 30 atoms.", "The crystal comes out as a metal with its U, which suits insulators: a U favours moments, and an order of charges or orbitals that would open a gap can be missed."]}, "run_times": {"relaxation_and_ground_state": ["The learned potential PET-OMat, first guess at the structure, which DFT may not use (15 atoms): 9 s on 4 vCPUs (Intel Xeon).", "r²SCAN+U+rVV10 single point, 9 runs (spin-polarised): from 11 s (15 atoms, 36 k-points) to 46 s (30 atoms, 9 k-points, light settings) on 4 vCPUs, summing to 3.6 min.", "r²SCAN+U+rVV10 single point, 15 runs (spin-polarised, light settings): from 7 s (15 atoms, 144 k-points) to 58 s (15 atoms, 100 k-points) on 16 vCPUs, summing to 6.3 min.", "r²SCAN+U+rVV10 search for the lowest filling of the orbitals, 2 runs (spin-polarised, light settings): 13 s (15 atoms, 9 k-points) and 89 s (30 atoms, 4 k-points) on 4 vCPUs.", "r²SCAN+U+rVV10 relaxation, 3 runs (spin-polarised): from 16 s (15 atoms, 135 k-points, 6 steps) to 81 s (30 atoms, 144 k-points, 4 steps) on 16 vCPUs, summing to 2.0 min.", "r²SCAN+U+rVV10 relaxation (30 atoms, 144 k-points, spin-polarised, 5 steps): 4.1 min on 32 vCPUs (AMD EPYC).", "r²SCAN+U+rVV10 single point (30 atoms, 144 k-points, spin-polarised): 2.3 min on 16 vCPUs (Intel Xeon).", "r²SCAN+U+rVV10 single point with band energies (30 atoms, 144 k-points, bands at 57 k-points, spin-polarised): 49 s on 16 vCPUs (AMD EPYC).", "Together these used 5.6 vCPU-hours."]}}